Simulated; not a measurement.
{"formula": "YAgSnS3", "space_group": "Pnma", "property": "band gap", "method": {"name": "HSE06, without phonons or spin–orbit coupling, but for the values that name the coupling", "program": "dft", "known_error": "In our tests on 80 compounds of Cu or Ag, HSE06 missed the measured gap by 0.35 eV on average, and was usually too narrow."}, "notes": ["HSE06's band edges were sought on its k-mesh, at points where the ground state's bands lie at or near their edges, and where its own levels pointed to a narrower gap. So a place that symmetry doesn't fix is usually taken from those bands, and is only rough.", "The change that spin–orbit coupling makes to the gap is from HSE06 made self-consistent with it.", "Coordinates of k are in the reciprocal axes of the conventional cell."], "structure": {"cell": {"a": 12.974, "b": 4.033, "c": 11.08}, "sites": [["Ag", "4c", 0.0289, 0.25, 0.0852], ["Y", "4c", 0.4917, 0.25, 0.8426], ["Sn", "4c", 0.2595, 0.25, 0.462], ["S", "4c", 0.1061, 0.25, 0.8686], ["S", "4c", 0.1387, 0.25, 0.2737], ["S", "4c", 0.3883, 0.25, 0.0577]], "relaxed_in": "r²SCAN", "starting_structure": "a calculated one from the Open Quantum Materials Database"}, "values": {"band_gap_eV": 2.28, "gap_type": "indirect, but nearly direct", "valence_top_at": "Γ", "conduction_bottom_at": "near k = (0.33, 0, 0)", "least_direct_gap_eV": 2.31, "least_direct_gap_at": "Γ", "band_gap_with_spin_orbit_eV": 2.26, "least_direct_gap_with_spin_orbit_eV": 2.28}, "ground_state": {"method": "r²SCAN", "program": "dft", "energy_above_hull_meV_per_atom": 60, "band_gap_eV": 1.86, "band_gap_with_spin_orbit_eV": 1.84, "magnetic_order": "none"}, "notes_on_the_results": {"notes": ["At their nearest, the two edges' k-points lie 0.16 Å⁻¹ apart."]}, "run_times": {"this_property": ["HSE06 single point with band energies (24 atoms, 24 k-points, bands at 5 k-points): 54 s on 32 vCPUs (Intel Xeon).", "HSE06 single point with band energies (24 atoms, 6 k-points, bands at 1 k-point): 11 s on 16 vCPUs (AMD EPYC).", "HSE06+SOC single point with band energies (24 atoms, 6 k-points, bands at 1 k-point): 74 s on 32 vCPUs (Intel Xeon).", "Together these used 71 vCPU-minutes."]}}